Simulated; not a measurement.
{"formula": "Mg7InGa5", "space_group": "Imm2", "property": "orbital make-up of the electronic states", "method": {"name": "r²SCAN, with Löwdin's projections of the states", "program": "our DFT code", "known_error": "In our tests on 61 crystals, our DFT code and VASP agreed within 0.05 eV on a centre and 1 point on a share nine times in ten, but another choice of orbitals often changes a share by 10 to 60% of itself, and typically moves a centre by 0.1 eV, or by 0.3 for an early metal's d and 0.7 for a metal's p."}, "notes": ["Our DFT code projects the states on free atoms' orbitals, made orthogonal by Löwdin's method, and our own script averages over energy, so counts and shares are approximate.", "A shell's centre is the mean energy of the middle 80% of its filled states, over all its element's atoms, and its marks are the means around their 10% and 90% points. Its count includes its share of the bonds, so a formally empty shell has one too.", "Energies are from the Fermi level, and states are counted down to −17 eV. A shell may have gaps between its marks, so its centre is a mean and needn't be a level. Weight in a distant band can pull a mark far out, and the centre too.", "Densities of states are of both spins, and are converged to about 5%, except beside narrow peaks and in dips. Those at the Fermi level are averaged over about 0.1 eV, so beside a steep edge they take in its tail.", "The rest of the states lies in shells that aren't named, such as most elements' outer s, or in no orbital, as between the atoms. Most metals' empty p shells aren't projected on, so their neighbours' counts and shares take in part of that weight.", "These states are calculated without spin–orbit coupling, which would split In 5p."], "values": {"filled_shells": {"In 5s": {"electrons_per_atom": 1.7, "centre_eV": -4.65, "lower_mark_eV": -7.4, "upper_mark_eV": -1.1}, "In 5p": {"electrons_per_atom": 2.4, "centre_eV": -2.74, "lower_mark_eV": -6.7, "upper_mark_eV": -0.6}, "Ga 4s": {"electrons_per_atom": 1.4, "centre_eV": -6.1, "lower_mark_eV": -9.5, "upper_mark_eV": -1.4}, "Ga 4p": {"electrons_per_atom": 2.8, "centre_eV": -3.37, "lower_mark_eV": -7.4, "upper_mark_eV": -0.7}}, "states_at_the_fermi_level_per_eV_per_atom": 0.36, "mean_states_per_eV_per_atom_in_ranges_from_the_fermi_level": {"−1.5 to 0 eV": 0.36, "−0.3 to 0 eV": 0.34, "0 to 0.3 eV": 0.4, "0 to 1.5 eV": 0.39}, "shares_at_the_fermi_level_percent": {"Ga 4p": 42, "Ga 4s": 12, "In 5p": 9, "In 5s": 3, "the rest": 35}, "states_at_the_fermi_level_per_eV_per_atom_of_its_element": {"In 5s": 0.13, "In 5p": 0.43, "Ga 4s": 0.11, "Ga 4p": 0.4}}, "structure": {"cell": {"a": 5.443, "b": 9.665, "c": 10.11}, "sites": [["Mg", "2a", 0, 0, 0], ["Mg", "2a", 0, 0, 0.2946], ["Mg", "2b", 0, 0.5, 0.3676], ["Mg", "4d", 0, 0.3232, 0.1227], ["Mg", "4d", 0, 0.3395, 0.6351], ["In", "2a", 0, 0, 0.687], ["Ga", "2b", 0, 0.5, 0.8907], ["Ga", "8e", 0.2515, 0.2498, 0.8806]], "relaxed_in": "r²SCAN", "starting_structure": "a calculated one from the Alexandria database"}, "ground_state": {"method": "r²SCAN", "program": "our DFT code", "energy_above_hull_meV_per_atom": 106, "magnetic_order": "none"}, "notes_on_the_results": {"notes": ["Within 1.5 eV of the Fermi level the density of states, per eV and atom and averaged over about 0.1 eV, is highest (0.44) at +1.15 eV. Within 1.5 eV of the Fermi level it is lowest (0.31) at −1.30 eV."]}, "run_times": {"this_property": ["Our DFT code, r²SCAN single point with density of states (13 atoms, 8×8×8 k-mesh, 14×14×14 k-mesh for the density of states): 1.8 min on 16 vCPUs (AMD EPYC)."]}}